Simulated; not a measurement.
{"formula": "C10H8Cl2N2O3S2Sb2", "space_group": "P-1", "property": "Bader charges", "method": {"name": "r²SCAN+rVV10, with Bader's analysis of the density", "program": "our DFT code", "known_error": "In our tests on over 100 crystals, our DFT code's and VASP's mean charges of an element differed by 0.01 e in the median, and by about 0.3 e at most, in perchlorates, where our DFT code's match a calculation with all the electrons."}, "notes": ["Sites are numbered by element in the order of the structure's list, and are given only where an element's atoms differ by 0.05 e or more.", "A Bader charge is not an oxidation state: in a salt it's usually smaller, and in an alloy it also counts how the atoms share the space.", "Our own script averages the atoms' charges, and gives any maximum of the density on a bond between two like atoms of a non-metal or metalloid to those atoms.", "The values leave out spin–orbit coupling.", "The remaining notes are on the crystal's structure and ground state.", "In a crystal of molecules, the gap in r²SCAN+rVV10 was typically 35 to 45% narrower than by G₀W₀ in our tests."], "structure": {"cell": {"a": 9.176, "b": 10.328, "c": 10.475, "alpha": 81.31, "beta": 61.87, "gamma": 67.1}, "sites": [["N", "2i", 0.2227, 0.4015, 0.0759], ["N", "2i", 0.2267, 0.3915, 0.5532], ["H", "2i", 0.0425, 0.5797, 0.0427], ["H", "2i", 0.1258, 0.7414, 0.1324], ["H", "2i", 0.1327, 0.3365, 0.4338], ["H", "2i", 0.2174, 0.0845, 0.5012], ["H", "2i", 0.3656, 0.0104, 0.6651], ["H", "2i", 0.3618, 0.6327, 0.2142], ["H", "2i", 0.4159, 0.1908, 0.7553], ["H", "2i", 0.5013, 0.3709, 0.2079], ["Sb", "2i", 0.1742, 0.1209, 0.1338], ["Sb", "2i", 0.2258, 0.6895, 0.5717], ["C", "2i", 0.1425, 0.5431, 0.0806], ["C", "2i", 0.1906, 0.6283, 0.1299], ["C", "2i", 0.1959, 0.2958, 0.5037], ["C", "2i", 0.2436, 0.1584, 0.5432], ["C", "2i", 0.3013, 0.3576, 0.6456], ["C", "2i", 0.3252, 0.1184, 0.6338], ["C", "2i", 0.3222, 0.567, 0.1753], ["C", "2i", 0.3529, 0.218, 0.6849], ["C", "2i", 0.3499, 0.3368, 0.1222], ["C", "2i", 0.4004, 0.4223, 0.1716], ["O", "2i", 0.03, 0.2444, 0.3093], ["O", "2i", 0.1742, 0.3239, 0.024], ["O", "2i", 0.1807, 0.522, 0.507], ["S", "2i", 0.3262, 0.4865, 0.7123], ["S", "2i", 0.4367, 0.1548, 0.1221], ["Cl", "2i", 0.2336, 0.8184, 0.7618], ["Cl", "2i", 0.2207, 0.9152, 0.2964]], "relaxed_in": "r²SCAN+rVV10", "starting_structure": "a measured one from the Crystallography Open Database"}, "values": {"mean_charges_e": {"N": -0.74, "H": 0.13, "Sb": 1.74, "C": 0.14, "O": -0.89, "S": -0.19, "Cl": -0.68}, "charges_of_unlike_sites_e": {"H1": 0.17, "H2": 0.1, "H3": 0.18, "H4": 0.12, "H5": 0.12, "H6": 0.1, "H7": 0.11, "H8": 0.12, "C1": 0.4, "C2": 0.03, "C3": 0.4, "C4": 0.03, "C5": 0.23, "C6": -0.01, "C7": 0.0, "C8": 0.02, "C9": 0.25, "C10": 0.03, "O1": -1.25, "O2": -0.71, "O3": -0.71}, "mean_basin_volumes_Å3": {"N": 10.0, "H": 6.1, "Sb": 23.5, "C": 10.9, "O": 14.8, "S": 27.9, "Cl": 35.0}}, "ground_state": {"method": "r²SCAN+rVV10", "program": "our DFT code", "energy_above_hull_meV_per_atom": 331, "magnetic_order": "none"}, "notes_on_the_results": {"notes": ["The basins leave out 2% of the cell, where the density is under 0.001 electrons per bohr³."]}, "run_times": {"this_property": ["Our DFT code, r²SCAN+rVV10 single point with Bader charges (58 atoms, 4×4×4 k-mesh): 89 s on 16 vCPUs (Intel Xeon)."]}}